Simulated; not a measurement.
{"formula": "Hf2TiTe4", "space_group": "C2/m", "property": "Bader charges", "method": {"name": "r²SCAN+rVV10, with Bader's analysis of the density", "program": "our DFT code", "known_error": "In our tests on over 100 crystals, our DFT code's and VASP's mean charges of an element differed by 0.01 e in the median, and by about 0.3 e at most, in perchlorates, where our DFT code's match a calculation with all the electrons."}, "notes": ["Sites are numbered by element in the order of the structure's list, and are given only where an element's atoms differ by 0.05 e or more.", "A Bader charge is not an oxidation state: in a salt it's usually smaller, and in an alloy it also counts how the atoms share the space.", "Our own script averages the atoms' charges, and gives any maximum of the density on a bond between two like atoms of a non-metal or metalloid to those atoms.", "Electrons between the atoms, as in an electride, count as an atom's unless the density has a maximum there.", "The values leave out spin–orbit coupling.", "The remaining notes are on the crystal's structure and ground state.", "r²SCAN+rVV10 can give a metal moments that are too large, or that the real one lacks, and can choose the wrong order."], "values": {"mean_charges_e": {"Hf": 1.57, "Ti": 1.26, "Te": -1.1}, "charges_of_unlike_sites_e": {"Te1": -1.08, "Te2": -1.13}, "mean_basin_volumes_Å3": {"Hf": 15.6, "Ti": 12.5, "Te": 34.4}}, "structure": {"cell": {"a": 14.995, "b": 3.871, "c": 6.999, "beta": 116.77}, "sites": [["Hf", "4i", 0.2518, 0, 0.2913], ["Ti", "2a", 0, 0, 0], ["Te", "4i", 0.106, 0, 0.4452], ["Te", "4i", 0.369, 0, 0.0384]], "relaxed_in": "r²SCAN+rVV10", "starting_structure": "a calculated one from the Alexandria database"}, "ground_state": {"method": "r²SCAN+rVV10", "program": "our DFT code", "energy_above_hull_meV_per_atom": 6, "magnetic_order": "antiferromagnetic"}, "run_times": {"this_property": ["Our DFT code, r²SCAN+rVV10 single point with Bader charges (14 atoms, 320 k-points, spin-polarised): 1.7 min on 16 vCPUs (AMD EPYC)."]}}